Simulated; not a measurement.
{"formula": "BaP2TeO8", "space_group": "C2/m", "property": "band gap under pressure", "method": {"name": "r²SCAN, from cells of slightly less and more volume with the shape and atoms relaxed, at 0 K", "program": "dft", "known_error": "In our tests of r²SCAN on nine mostly stiff crystals without moments, the gap's dE/d ln V was on average 1.0 eV from the measured one and its dE/dP 7 meV per GPa, though a soft crystal's error per GPa can be many times that."}, "notes": ["The slopes leave out spin–orbit coupling, which can change them.", "The remaining notes are on the crystal's structure and ground state.", "The gap in r²SCAN is typically 20 to 30% too narrow, by our tests.", "With spin–orbit coupling a gap in r²SCAN is usually too narrow, so it needn't be nearer the real one than the gap without."], "caution": "Some of these results are doubtful; see the notes after them.", "values": {"gap_slope_with_pressure_meV_per_GPa": -8.3, "gap_slope_with_log_volume_eV": 0.39, "least_direct_gap_slope_with_log_volume_eV": 0.11, "hydrostatic_bulk_modulus_GPa": 47.2}, "structure": {"cell": {"a": 8.267, "b": 5.357, "c": 8.134, "beta": 94.53}, "sites": [["Ba", "2a", 0, 0, 0], ["P", "4i", 0.3751, 0, 0.7181], ["Te", "2c", 0, 0, 0.5], ["O", "4i", 0.2522, 0, 0.5657], ["O", "4i", 0.3077, 0, 0.8853], ["O", "8j", 0.0164, 0.2635, 0.2957]], "relaxed_in": "r²SCAN", "starting_structure": "a calculated one from the Open Quantum Materials Database"}, "ground_state": {"method": "r²SCAN", "program": "dft", "energy_above_hull_meV_per_atom": 49, "band_gap_eV": 3.42, "band_gap_with_spin_orbit_eV": 3.3, "magnetic_order": "none"}, "notes_on_the_results": {"notes": ["With 2% less and more volume (steps of 0.02 in ln V), and the shape and atoms relaxed, the pressure changes by +0.96 and −0.93 GPa, which is a bulk modulus of 47.2 GPa. Each 1% of volume changes a by 0.63%, b by 0.09% and c by 0.25%, and the angles too.", "The r²SCAN gap changes by −7 meV when squeezed and by +9 meV when stretched, so dE/d ln V is 0.39 eV and dE/dP is −8.3 meV per GPa.", "The least direct gap changes by −3 meV when squeezed and by +1 meV when stretched, so its dE/d ln V is 0.11 eV and its dE/dP is −2.2 meV per GPa. The two sides differ, so that slope is rough.", "A slope of under 1 eV in the volume is within the method's error, so even its sign is unsure."]}, "run_times": {"this_property": ["r²SCAN relaxation in a fixed cell, 7 runs (12 atoms, 240 k-points): from 11 s (2 steps) to 21 s (6 steps) on 16 vCPUs (AMD EPYC), summing to 1.9 min.", "r²SCAN single point with band energies, 3 runs (12 atoms, bands at 56 k-points): from 17 s (63 k-points) to 19 s (48 k-points) on 4 vCPUs (AMD EPYC), summing to 53 s.", "Together these used 34 vCPU-minutes."]}}